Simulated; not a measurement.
{"series": "ZrO2 with n Sc on cation sites and n Cl on anion sites, in a cell of 32 formula units, stress-free", "what_changes": "the number n", "about": "These values are gathered from the members' own records, and the series may have further members that aren't given here. A pair of members is compared in the methods that have both. The methods disagree on it if two put it in opposite orders, each by more than any stated margin, and it's otherwise too close to tell if one is within that margin. Signs are counted likewise. A percentage is null where the mean size is within the margin. Agreement between methods doesn't show that they're right.", "quantities": [{"quantity": "the monoclinic (P2₁/c) phase's energy over the polar phase's, in meV per formula unit", "methods_and_checks": ["DFT, from structures that the learned potential PET-MAD proposed. Each semilocal functional has its own relaxations, and any other method is a single point on those of r²SCAN+rVV10. The nearest checks against measurements follow, for r²SCAN+rVV10. The tetragonal phase's energy over the monoclinic's at 0 K, against the heats of that change in hot HfO2 and ZrO2: 28% too high on 2 values (mark 30%); the change is 98% off. This missed our marks. Whether the dopants with which one lab found a high remanent polarisation (Y, La, Sr, Ba, Nd, Sm and Er) favour polar over monoclinic HfO2, at 6.25%, more than those with a low one (Al, Ga, In, Mg, Co and Ni): 42 of 42 pairs go the right way. This met our marks. The order within either group wasn't tested. Which way HfO2's phases move with more Y, Sr, Ba, Mg or Ce, against experiment: 5 of 6 go the right way. This met our marks. The wrong one is Mg's."], "members": [{"member": "n = 0 (Zr32O64)", "r²SCAN+rVV10": -34.2, "r²SCAN": -50.4, "PBEsol": -52.7, "LDA": -39.5, "HSE06": -62.7, "RPA@r²SCAN": -39.3}, {"member": "n = 1 (Zr31ScO63Cl)", "r²SCAN+rVV10": -34.8, "r²SCAN": -48.0, "PBEsol": -50.8, "LDA": -39.6, "HSE06": -57.5}, {"member": "n = 2 (Zr30Sc2O62Cl2)", "r²SCAN+rVV10": -42.2, "r²SCAN": -53.6, "PBEsol": -56.5, "LDA": -46.9, "HSE06": -62.5}], "agreement": {"margin": 2.0, "all methods": {"on_each_member's_sign": {"agree": 3, "disagree": 0}, "on_each_pair's_order": {"agree": 1, "disagree": 0, "too_close_to_tell": 2}}, "r²SCAN against r²SCAN+rVV10": {"on_each_member's_sign": {"agree": 3, "disagree": 0}, "on_each_pair's_order": {"agree": 2, "disagree": 0, "too_close_to_tell": 1}, "mean_difference": -13.6, "mean_absolute_difference_as_percent_of_the_mean_size": 36.7, "mean_absolute_difference_in_changes_between_members_as_percent_of_their_mean_size": 60.0}, "PBEsol against r²SCAN+rVV10": {"on_each_member's_sign": {"agree": 3, "disagree": 0}, "on_each_pair's_order": {"agree": 2, "disagree": 0, "too_close_to_tell": 1}, "mean_difference": -16.3, "mean_absolute_difference_as_percent_of_the_mean_size": 43.9, "mean_absolute_difference_in_changes_between_members_as_percent_of_their_mean_size": 52.5}, "LDA against r²SCAN+rVV10": {"on_each_member's_sign": {"agree": 3, "disagree": 0}, "on_each_pair's_order": {"agree": 2, "disagree": 0, "too_close_to_tell": 1}, "mean_difference": -4.93, "mean_absolute_difference_as_percent_of_the_mean_size": 13.3, "mean_absolute_difference_in_changes_between_members_as_percent_of_their_mean_size": 7.5}, "HSE06 against r²SCAN+rVV10": {"on_each_member's_sign": {"agree": 3, "disagree": 0}, "on_each_pair's_order": {"agree": 1, "disagree": 0, "too_close_to_tell": 2}, "mean_difference": -23.8, "mean_absolute_difference_as_percent_of_the_mean_size": 64.3, "mean_absolute_difference_in_changes_between_members_as_percent_of_their_mean_size": 102.5}}}, {"quantity": "the tetragonal (P4₂/nmc) phase's energy over the polar phase's, in meV per formula unit", "methods_and_checks": ["DFT, from structures that the learned potential PET-MAD proposed. Each semilocal functional has its own relaxations, and any other method is a single point on those of r²SCAN+rVV10. The nearest checks against measurements follow, for r²SCAN+rVV10. The tetragonal phase's energy over the monoclinic's at 0 K, against the heats of that change in hot HfO2 and ZrO2: 28% too high on 2 values (mark 30%); the change is 98% off. This missed our marks. Whether the dopants with which one lab found a high remanent polarisation (Y, La, Sr, Ba, Nd, Sm and Er) favour polar over monoclinic HfO2, at 6.25%, more than those with a low one (Al, Ga, In, Mg, Co and Ni): 42 of 42 pairs go the right way. This met our marks. The order within either group wasn't tested. Which way HfO2's phases move with more Y, Sr, Ba, Mg or Ce, against experiment: 5 of 6 go the right way. This met our marks. The wrong one is Mg's."], "members": [{"member": "n = 0 (Zr32O64)", "r²SCAN+rVV10": 26.8, "r²SCAN": 30.4, "PBEsol": 26.0, "LDA": 10.1, "HSE06": 31.7, "RPA@r²SCAN": 24.3}, {"member": "n = 1 (Zr31ScO63Cl)", "note": "Its own record lists a doubt. Of the Hf and Zr that could have eight bonds in the tetragonal cell, fewer keep them in r²SCAN (55%) than in r²SCAN+rVV10 (90%). So that cell has distorted there, and part of the difference between the functionals is one of structure.", "r²SCAN+rVV10": 39.2, "PBEsol": 37.6, "LDA": 29.5, "HSE06": 38.1}, {"member": "n = 2 (Zr30Sc2O62Cl2)", "note": "Its own record lists a doubt. The cell that is listed as tetragonal is so only on average. It has distorted with the cell's own period, and only 67% of the Hf and Zr that could have eight bonds keep them. An undistorted tetragonal phase would lie higher.", "r²SCAN+rVV10": 31.9, "r²SCAN": 28.9, "PBEsol": 28.9, "LDA": 23.5, "HSE06": 29.7}]}, {"quantity": "the polar phase's gap, in eV", "methods_and_checks": ["DFT, from structures that the learned potential PET-MAD proposed. Each semilocal functional has its own relaxations, and any other method is a single point on those of r²SCAN+rVV10. The gap counts a defect's level. The nearest checks against measurements follow. The HSE06 gap, against a film of Hf0.5Zr0.5O2: 6% too high on 1 value (mark 10%). This met our marks."], "members": [{"member": "n = 0 (Zr32O64)", "r²SCAN+rVV10": 4.4, "r²SCAN": 4.4, "PBEsol": 3.87, "LDA": 3.9, "HSE06": 5.52, "G₀W₀@r²SCAN": 5.76}, {"member": "n = 1 (Zr31ScO63Cl)", "r²SCAN+rVV10": 4.34, "r²SCAN": 4.34, "PBEsol": 3.81, "LDA": 3.84, "HSE06": 5.46}, {"member": "n = 2 (Zr30Sc2O62Cl2)", "r²SCAN+rVV10": 4.27, "r²SCAN": 4.27, "PBEsol": 3.75, "LDA": 3.77, "HSE06": 5.38}], "agreement": {"margin": 0.03, "all methods": {"on_each_member's_sign": {"agree": 3, "disagree": 0}, "on_each_pair's_order": {"agree": 3, "disagree": 0}}, "r²SCAN against r²SCAN+rVV10": {"on_each_member's_sign": {"agree": 3, "disagree": 0}, "on_each_pair's_order": {"agree": 3, "disagree": 0}, "mean_difference": 0.0, "mean_absolute_difference_as_percent_of_the_mean_size": 0.0, "mean_absolute_difference_in_changes_between_members_as_percent_of_their_mean_size": 0.0}, "PBEsol against r²SCAN+rVV10": {"on_each_member's_sign": {"agree": 3, "disagree": 0}, "on_each_pair's_order": {"agree": 3, "disagree": 0}, "mean_difference": -0.527, "mean_absolute_difference_as_percent_of_the_mean_size": 12.1, "mean_absolute_difference_in_changes_between_members_as_percent_of_their_mean_size": 7.7}, "LDA against r²SCAN+rVV10": {"on_each_member's_sign": {"agree": 3, "disagree": 0}, "on_each_pair's_order": {"agree": 3, "disagree": 0}, "mean_difference": -0.5, "mean_absolute_difference_as_percent_of_the_mean_size": 11.5, "mean_absolute_difference_in_changes_between_members_as_percent_of_their_mean_size": 0.0}, "HSE06 against r²SCAN+rVV10": {"on_each_member's_sign": {"agree": 3, "disagree": 0}, "on_each_pair's_order": {"agree": 3, "disagree": 0}, "mean_difference": 1.12, "mean_absolute_difference_as_percent_of_the_mean_size": 25.7, "mean_absolute_difference_in_changes_between_members_as_percent_of_their_mean_size": 7.7}}}, {"quantity": "the barrier to uniform reversal by the tetragonal structure, in meV per formula unit", "methods_and_checks": ["DFT, from structures that the learned potential PET-MAD proposed. Each semilocal functional has its own relaxations, and any other method is a single point on those of r²SCAN+rVV10. A barrier is its top over the starting state, so it leaves out the larger climb from any lower structure on the way. Barriers have no measured values. The nearest checks against measurements follow, for r²SCAN+rVV10. The steepest slope of a uniform reversal's energy against its polarisation, on the route where it's least, against the coercive fields along c of (111) HfO2 films with Ce, Y or Zr: 7.7 times as large on 5 values (mark 50%). This missed our marks. Films switch by nuclei and moving walls."], "members": [{"member": "n = 0 (Zr32O64)", "r²SCAN+rVV10": 42.2, "r²SCAN": 40.8, "PBEsol": 41.5, "LDA": 39.0, "HSE06": 41.1, "RPA@r²SCAN": 45.6}, {"member": "n = 1 (Zr31ScO63Cl)", "r²SCAN+rVV10": 51.9, "r²SCAN": 49.6, "PBEsol": 49.4, "LDA": 47.3, "HSE06": 49.1}, {"member": "n = 2 (Zr30Sc2O62Cl2)", "r²SCAN+rVV10": 64.2, "r²SCAN": 61.5, "PBEsol": 59.6, "LDA": 54.8, "HSE06": 61.6}], "agreement": {"margin": 2.0, "all methods": {"on_each_member's_sign": {"agree": 3, "disagree": 0}, "on_each_pair's_order": {"agree": 3, "disagree": 0}}, "r²SCAN against r²SCAN+rVV10": {"on_each_member's_sign": {"agree": 3, "disagree": 0}, "on_each_pair's_order": {"agree": 3, "disagree": 0}, "mean_difference": -2.13, "mean_absolute_difference_as_percent_of_the_mean_size": 4.0, "mean_absolute_difference_in_changes_between_members_as_percent_of_their_mean_size": 5.9}, "PBEsol against r²SCAN+rVV10": {"on_each_member's_sign": {"agree": 3, "disagree": 0}, "on_each_pair's_order": {"agree": 3, "disagree": 0}, "mean_difference": -2.6, "mean_absolute_difference_as_percent_of_the_mean_size": 4.9, "mean_absolute_difference_in_changes_between_members_as_percent_of_their_mean_size": 17.7}, "LDA against r²SCAN+rVV10": {"on_each_member's_sign": {"agree": 3, "disagree": 0}, "on_each_pair's_order": {"agree": 3, "disagree": 0}, "mean_difference": -5.73, "mean_absolute_difference_as_percent_of_the_mean_size": 10.9, "mean_absolute_difference_in_changes_between_members_as_percent_of_their_mean_size": 28.2}, "HSE06 against r²SCAN+rVV10": {"on_each_member's_sign": {"agree": 3, "disagree": 0}, "on_each_pair's_order": {"agree": 3, "disagree": 0}, "mean_difference": -2.17, "mean_absolute_difference_as_percent_of_the_mean_size": 4.1, "mean_absolute_difference_in_changes_between_members_as_percent_of_their_mean_size": 7.7}}}, {"quantity": "the barrier to uniform reversal across the cation planes, in meV per formula unit", "methods_and_checks": ["DFT, from structures that the learned potential PET-MAD proposed. Each semilocal functional has its own relaxations, and any other method is a single point on those of r²SCAN+rVV10. A barrier is its top over the starting state, so it leaves out the larger climb from any lower structure on the way. Barriers have no measured values. The nearest checks against measurements follow, for r²SCAN+rVV10. The steepest slope of a uniform reversal's energy against its polarisation, on the route where it's least, against the coercive fields along c of (111) HfO2 films with Ce, Y or Zr: 7.7 times as large on 5 values (mark 50%). This missed our marks. Films switch by nuclei and moving walls."], "members": [{"member": "n = 0 (Zr32O64)", "r²SCAN+rVV10": 129.1, "r²SCAN": 142.4, "PBEsol": 134.8, "LDA": 130.7, "HSE06": 163.8, "RPA@r²SCAN": 144.0}, {"member": "n = 1 (Zr31ScO63Cl)", "r²SCAN+rVV10": 114.6, "r²SCAN": 126.4, "PBEsol": 119.8, "LDA": 116.6, "HSE06": 145.7}, {"member": "n = 2 (Zr30Sc2O62Cl2)", "r²SCAN+rVV10": 107.9, "r²SCAN": 118.0, "PBEsol": 111.7, "LDA": 109.6, "HSE06": 136.1}], "agreement": {"margin": 2.0, "all methods": {"on_each_member's_sign": {"agree": 3, "disagree": 0}, "on_each_pair's_order": {"agree": 3, "disagree": 0}}, "r²SCAN against r²SCAN+rVV10": {"on_each_member's_sign": {"agree": 3, "disagree": 0}, "on_each_pair's_order": {"agree": 3, "disagree": 0}, "mean_difference": 11.7, "mean_absolute_difference_as_percent_of_the_mean_size": 10.0, "mean_absolute_difference_in_changes_between_members_as_percent_of_their_mean_size": 15.1}, "PBEsol against r²SCAN+rVV10": {"on_each_member's_sign": {"agree": 3, "disagree": 0}, "on_each_pair's_order": {"agree": 3, "disagree": 0}, "mean_difference": 4.9, "mean_absolute_difference_as_percent_of_the_mean_size": 4.2, "mean_absolute_difference_in_changes_between_members_as_percent_of_their_mean_size": 9.0}, "LDA against r²SCAN+rVV10": {"on_each_member's_sign": {"agree": 3, "disagree": 0}, "on_each_pair's_order": {"agree": 3, "disagree": 0}, "mean_difference": 1.77, "mean_absolute_difference_as_percent_of_the_mean_size": 1.5, "mean_absolute_difference_in_changes_between_members_as_percent_of_their_mean_size": 1.9}, "HSE06 against r²SCAN+rVV10": {"on_each_member's_sign": {"agree": 3, "disagree": 0}, "on_each_pair's_order": {"agree": 3, "disagree": 0}, "mean_difference": 31.3, "mean_absolute_difference_as_percent_of_the_mean_size": 26.7, "mean_absolute_difference_in_changes_between_members_as_percent_of_their_mean_size": 30.7}}}, {"quantity": "the barrier on the lowest free path found, in meV per formula unit", "methods_and_checks": ["DFT, from structures that the learned potential PET-MAD proposed. Each semilocal functional has its own relaxations, and any other method is a single point on those of r²SCAN+rVV10. A barrier is its top over the starting state, so it leaves out the larger climb from any lower structure on the way. On a free path the rows of atoms needn't reverse in step, so its barrier depends on the cell's size. The main method is r²SCAN+rVV10. The other methods have only the saddle that is highest in the main one. Barriers have no measured values. The nearest checks against measurements follow, for r²SCAN+rVV10. The steepest slope of a uniform reversal's energy against its polarisation, on the route where it's least, against the coercive fields along c of (111) HfO2 films with Ce, Y or Zr: 7.7 times as large on 5 values (mark 50%). This missed our marks. Films switch by nuclei and moving walls."], "members": [{"member": "n = 0 (Zr32O64)", "note": "Its rows are in step at its top.", "r²SCAN+rVV10": 42.2, "r²SCAN": 40.8, "PBEsol": 41.6, "LDA": 38.3, "HSE06": 40.9}, {"member": "n = 1 (Zr31ScO63Cl)", "note": "Its own record lists a doubt. The free path's top lies at 2.39 eV a cell in PET-MAD and 1.36 in r²SCAN+rVV10, where an atom has moved 0.46 Å from the path. So the search is a poor guide here, and it wasn't tested that this saddle still joins the two states.", "r²SCAN+rVV10": 42.5, "r²SCAN": 39.4, "PBEsol": 41.2, "LDA": 40.3, "HSE06": 38.5}, {"member": "n = 2 (Zr30Sc2O62Cl2)", "r²SCAN+rVV10": 38.8, "r²SCAN": 43.2, "PBEsol": 39.1, "LDA": 38.4, "HSE06": 49.4}], "agreement": {"margin": 2.0, "all methods": {"on_each_member's_sign": {"agree": 3, "disagree": 0}, "on_each_pair's_order": {"agree": 0, "disagree": 2, "too_close_to_tell": 1}}, "r²SCAN against r²SCAN+rVV10": {"on_each_member's_sign": {"agree": 3, "disagree": 0}, "on_each_pair's_order": {"agree": 0, "disagree": 2, "too_close_to_tell": 1}, "mean_difference": -0.0333, "mean_absolute_difference_as_percent_of_the_mean_size": 7.2, "mean_absolute_difference_in_changes_between_members_as_percent_of_their_mean_size": 202.7}, "PBEsol against r²SCAN+rVV10": {"on_each_member's_sign": {"agree": 3, "disagree": 0}, "on_each_pair's_order": {"agree": 2, "disagree": 0, "too_close_to_tell": 1}, "mean_difference": -0.533, "mean_absolute_difference_as_percent_of_the_mean_size": 1.8, "mean_absolute_difference_in_changes_between_members_as_percent_of_their_mean_size": 43.2}, "LDA against r²SCAN+rVV10": {"on_each_member's_sign": {"agree": 3, "disagree": 0}, "on_each_pair's_order": {"agree": 0, "disagree": 0, "too_close_to_tell": 3}, "mean_difference": -2.17, "mean_absolute_difference_as_percent_of_the_mean_size": 5.3, "mean_absolute_difference_in_changes_between_members_as_percent_of_their_mean_size": 94.6}, "HSE06 against r²SCAN+rVV10": {"on_each_member's_sign": {"agree": 3, "disagree": 0}, "on_each_pair's_order": {"agree": 0, "disagree": 2, "too_close_to_tell": 1}, "mean_difference": 1.77, "mean_absolute_difference_as_percent_of_the_mean_size": 12.9, "mean_absolute_difference_in_changes_between_members_as_percent_of_their_mean_size": 394.6}}}, {"quantity": "the polarisation that reverses by the tetragonal structure, in μC/cm²", "methods_and_checks": ["DFT, from structures that the learned potential PET-MAD proposed. Each semilocal functional has its own relaxations, and any other method is a single point on those of r²SCAN+rVV10. The nearest checks against measurements follow, for r²SCAN+rVV10. The polarisation by the tetragonal route, against spontaneous ones inferred from Y-doped HfO2 films: 12% off on 3 values (mark 20%). This met our marks. That polarisation, against √3 times the remanent one of (111) HfO2 films with Ce, Y or Zr: 2.1 times as large on 5 values (mark 20%); the changes are 46% off; 2 of 2 go the right way. This missed our marks. A remanent value counts only the part of a film that is polar and switches."], "members": [{"member": "n = 0 (Zr32O64)", "r²SCAN+rVV10": 53.7, "r²SCAN": 51.7, "PBEsol": 54.5, "LDA": 56.4}, {"member": "n = 1 (Zr31ScO63Cl)", "r²SCAN+rVV10": 52.8, "r²SCAN": 50.8, "PBEsol": 53.6, "LDA": 55.7}, {"member": "n = 2 (Zr30Sc2O62Cl2)", "r²SCAN+rVV10": 51.3, "r²SCAN": 49.1, "PBEsol": 52.1, "LDA": 54.3}], "agreement": {"margin": 0.3, "all methods": {"on_each_member's_sign": {"agree": 3, "disagree": 0}, "on_each_pair's_order": {"agree": 3, "disagree": 0}}, "r²SCAN against r²SCAN+rVV10": {"on_each_member's_sign": {"agree": 3, "disagree": 0}, "on_each_pair's_order": {"agree": 3, "disagree": 0}, "mean_difference": -2.07, "mean_absolute_difference_as_percent_of_the_mean_size": 3.9, "mean_absolute_difference_in_changes_between_members_as_percent_of_their_mean_size": 8.3}, "PBEsol against r²SCAN+rVV10": {"on_each_member's_sign": {"agree": 3, "disagree": 0}, "on_each_pair's_order": {"agree": 3, "disagree": 0}, "mean_difference": 0.8, "mean_absolute_difference_as_percent_of_the_mean_size": 1.5, "mean_absolute_difference_in_changes_between_members_as_percent_of_their_mean_size": 0.0}, "LDA against r²SCAN+rVV10": {"on_each_member's_sign": {"agree": 3, "disagree": 0}, "on_each_pair's_order": {"agree": 3, "disagree": 0}, "mean_difference": 2.87, "mean_absolute_difference_as_percent_of_the_mean_size": 5.4, "mean_absolute_difference_in_changes_between_members_as_percent_of_their_mean_size": 12.5}}}, {"quantity": "the polarisation that reverses across the cation planes, in μC/cm²", "methods_and_checks": ["DFT, from structures that the learned potential PET-MAD proposed. Each semilocal functional has its own relaxations, and any other method is a single point on those of r²SCAN+rVV10. The nearest checks against measurements follow, for r²SCAN+rVV10. The polarisation by the tetragonal route, against spontaneous ones inferred from Y-doped HfO2 films: 12% off on 3 values (mark 20%). This met our marks. That polarisation, against √3 times the remanent one of (111) HfO2 films with Ce, Y or Zr: 2.1 times as large on 5 values (mark 20%); the changes are 46% off; 2 of 2 go the right way. This missed our marks. A remanent value counts only the part of a film that is polar and switches."], "members": [{"member": "n = 0 (Zr32O64)", "r²SCAN+rVV10": 66.5, "r²SCAN": 67.8, "PBEsol": 66.2, "LDA": 66.1}, {"member": "n = 1 (Zr31ScO63Cl)", "r²SCAN+rVV10": 64.1, "r²SCAN": 65.5, "PBEsol": 63.9, "LDA": 63.6}, {"member": "n = 2 (Zr30Sc2O62Cl2)", "r²SCAN+rVV10": 62.4, "r²SCAN": 64.0, "PBEsol": 62.2, "LDA": 61.8}], "agreement": {"margin": 0.3, "all methods": {"on_each_member's_sign": {"agree": 3, "disagree": 0}, "on_each_pair's_order": {"agree": 3, "disagree": 0}}, "r²SCAN against r²SCAN+rVV10": {"on_each_member's_sign": {"agree": 3, "disagree": 0}, "on_each_pair's_order": {"agree": 3, "disagree": 0}, "mean_difference": 1.43, "mean_absolute_difference_as_percent_of_the_mean_size": 2.2, "mean_absolute_difference_in_changes_between_members_as_percent_of_their_mean_size": 7.3}, "PBEsol against r²SCAN+rVV10": {"on_each_member's_sign": {"agree": 3, "disagree": 0}, "on_each_pair's_order": {"agree": 3, "disagree": 0}, "mean_difference": -0.233, "mean_absolute_difference_as_percent_of_the_mean_size": 0.4, "mean_absolute_difference_in_changes_between_members_as_percent_of_their_mean_size": 2.4}, "LDA against r²SCAN+rVV10": {"on_each_member's_sign": {"agree": 3, "disagree": 0}, "on_each_pair's_order": {"agree": 3, "disagree": 0}, "mean_difference": -0.5, "mean_absolute_difference_as_percent_of_the_mean_size": 0.8, "mean_absolute_difference_in_changes_between_members_as_percent_of_their_mean_size": 4.9}}}]}